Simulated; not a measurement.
{"series": "AlN with n La on cation sites, in a cell of 48 formula units, with the dopants filling whole columns along c, stress-free", "what_changes": "the number n", "about": "These values are gathered from the members' own records, and the series may have further members that aren't given here. A pair of members is compared in the methods that have both. The methods disagree on it if two put it in opposite orders, each by more than any stated margin, and it's otherwise too close to tell if one is within that margin. Signs are counted likewise. A percentage is null where the mean size is within the margin. Agreement between methods doesn't show that they're right.", "quantities": [{"quantity": "the rock salt phase's energy over the wurtzite phase's, in meV per formula unit", "methods_and_checks": ["DFT, from structures that the learned potential PET-MAD proposed. Each semilocal functional has its own relaxations, and any other method is a single point on those of r²SCAN+rVV10. Rock salt's cations are always quasi-random. The nearest checks against measurements follow, for r²SCAN+rVV10. The dopant's share past which rock salt is lower than wurtzite, against where it first appears in films: 33% off on 4 values (mark 25%). This missed our marks. It's 49% against 35 to 40% in AlScN, 37% against 58% in ZnMgO, and 19% against 30% in AlCrN."], "members": [{"member": "n = 0 (Al48N48)", "r²SCAN+rVV10": 300.9, "r²SCAN": 342.2, "PBEsol": 208.7, "LDA": 194.0, "HSE06": 290.4, "RPA@r²SCAN": 313.4}, {"member": "n = 4 (Al44La4N48)", "r²SCAN+rVV10": 487.9, "r²SCAN": 522.7, "PBEsol": 380.5, "LDA": 378.2, "HSE06": 480.7}, {"member": "n = 8 (Al40La8N48)", "note": "No value, as the rock salt phase distorted past our own limit of 0.40 Å rms."}, {"member": "n = 12 (Al36La12N48)", "note": "No value, as the rock salt phase distorted past our own limit of 0.40 Å rms."}], "agreement": {"margin": 2.0, "all methods": {"on_each_member's_sign": {"agree": 2, "disagree": 0}, "on_each_pair's_order": {"agree": 1, "disagree": 0}}, "r²SCAN against r²SCAN+rVV10": {"on_each_member's_sign": {"agree": 2, "disagree": 0}, "on_each_pair's_order": {"agree": 1, "disagree": 0}, "mean_difference": 38.1, "mean_absolute_difference_as_percent_of_the_mean_size": 9.6, "mean_absolute_difference_in_changes_between_members_as_percent_of_their_mean_size": 3.5}, "PBEsol against r²SCAN+rVV10": {"on_each_member's_sign": {"agree": 2, "disagree": 0}, "on_each_pair's_order": {"agree": 1, "disagree": 0}, "mean_difference": -99.8, "mean_absolute_difference_as_percent_of_the_mean_size": 25.3, "mean_absolute_difference_in_changes_between_members_as_percent_of_their_mean_size": 8.1}, "LDA against r²SCAN+rVV10": {"on_each_member's_sign": {"agree": 2, "disagree": 0}, "on_each_pair's_order": {"agree": 1, "disagree": 0}, "mean_difference": -108.0, "mean_absolute_difference_as_percent_of_the_mean_size": 27.5, "mean_absolute_difference_in_changes_between_members_as_percent_of_their_mean_size": 1.5}, "HSE06 against r²SCAN+rVV10": {"on_each_member's_sign": {"agree": 2, "disagree": 0}, "on_each_pair's_order": {"agree": 1, "disagree": 0}, "mean_difference": -8.85, "mean_absolute_difference_as_percent_of_the_mean_size": 2.2, "mean_absolute_difference_in_changes_between_members_as_percent_of_their_mean_size": 1.8}}}, {"quantity": "the wurtzite phase's gap, in eV", "methods_and_checks": ["DFT, from structures that the learned potential PET-MAD proposed. Each semilocal functional has its own relaxations, and any other method is a single point on those of r²SCAN+rVV10. The gap counts a defect's level. The nearest checks against measurements follow. The HSE06 gap, against AlScN, AlBN, AlYN and ZnMgO films: 12% off on 13 values (mark 10%); the changes are 39% off; 7 of 8 go the right way. This missed our marks."], "members": [{"member": "n = 0 (Al48N48)", "r²SCAN+rVV10": 4.89, "r²SCAN": 4.9, "PBEsol": 4.11, "LDA": 4.42, "HSE06": 5.63, "G₀W₀@r²SCAN": 6.42}, {"member": "n = 4 (Al44La4N48)", "r²SCAN+rVV10": 3.76, "r²SCAN": 3.78, "PBEsol": 3.11, "LDA": 3.27, "HSE06": 4.58}, {"member": "n = 8 (Al40La8N48)", "r²SCAN+rVV10": 2.95, "r²SCAN": 2.97, "PBEsol": 2.49, "LDA": 2.54, "HSE06": 3.73}, {"member": "n = 12 (Al36La12N48)", "r²SCAN+rVV10": 2.39, "r²SCAN": 2.43, "PBEsol": 1.91, "LDA": 1.98, "HSE06": 3.16}], "agreement": {"margin": 0.03, "all methods": {"on_each_member's_sign": {"agree": 4, "disagree": 0}, "on_each_pair's_order": {"agree": 6, "disagree": 0}}, "r²SCAN against r²SCAN+rVV10": {"on_each_member's_sign": {"agree": 4, "disagree": 0}, "on_each_pair's_order": {"agree": 6, "disagree": 0}, "mean_difference": 0.0225, "mean_absolute_difference_as_percent_of_the_mean_size": 0.6, "mean_absolute_difference_in_changes_between_members_as_percent_of_their_mean_size": 1.1}, "PBEsol against r²SCAN+rVV10": {"on_each_member's_sign": {"agree": 4, "disagree": 0}, "on_each_pair's_order": {"agree": 6, "disagree": 0}, "mean_difference": -0.592, "mean_absolute_difference_as_percent_of_the_mean_size": 16.9, "mean_absolute_difference_in_changes_between_members_as_percent_of_their_mean_size": 13.6}, "LDA against r²SCAN+rVV10": {"on_each_member's_sign": {"agree": 4, "disagree": 0}, "on_each_pair's_order": {"agree": 6, "disagree": 0}, "mean_difference": -0.445, "mean_absolute_difference_as_percent_of_the_mean_size": 12.7, "mean_absolute_difference_in_changes_between_members_as_percent_of_their_mean_size": 3.6}, "HSE06 against r²SCAN+rVV10": {"on_each_member's_sign": {"agree": 4, "disagree": 0}, "on_each_pair's_order": {"agree": 6, "disagree": 0}, "mean_difference": 0.778, "mean_absolute_difference_as_percent_of_the_mean_size": 22.2, "mean_absolute_difference_in_changes_between_members_as_percent_of_their_mean_size": 3.0}}}, {"quantity": "the barrier to uniform reversal by the layered hexagonal structure, in meV per formula unit", "methods_and_checks": ["DFT, from structures that the learned potential PET-MAD proposed. Each semilocal functional has its own relaxations, and any other method is a single point on those of r²SCAN+rVV10. A barrier is its top over the starting state, so it leaves out the larger climb from any lower structure on the way. Barriers have no measured values. The nearest checks against measurements follow, for r²SCAN+rVV10. The steepest slope of a uniform reversal's energy against its polarisation, in stress-free cells, against alloy films' coercive fields: 4.0 times as large on 9 values (mark 50%). This missed our marks. In clamped AlScN it's 6 times. Films switch by nuclei and moving walls. That slope's relative changes, against those of coercive fields: the changes are 39% off; 12 of 14 go the right way. This met our marks."], "members": [{"member": "n = 0 (Al48N48)", "r²SCAN+rVV10": 226.2, "r²SCAN": 234.8, "PBEsol": 194.5, "LDA": 194.1, "HSE06": 223.6, "RPA@r²SCAN": 243.0}, {"member": "n = 4 (Al44La4N48)", "r²SCAN+rVV10": 306.7, "r²SCAN": 313.4, "PBEsol": 260.1, "LDA": 263.1, "HSE06": 299.8}, {"member": "n = 8 (Al40La8N48)", "r²SCAN+rVV10": 348.7, "r²SCAN": 357.3, "PBEsol": 293.6, "LDA": 295.0, "HSE06": 348.2}, {"member": "n = 12 (Al36La12N48)", "r²SCAN+rVV10": 335.1, "r²SCAN": 319.8, "PBEsol": 301.4, "LDA": 313.3, "HSE06": 311.7}], "agreement": {"margin": 2.0, "all methods": {"on_each_member's_sign": {"agree": 4, "disagree": 0}, "on_each_pair's_order": {"agree": 5, "disagree": 1}}, "r²SCAN against r²SCAN+rVV10": {"on_each_member's_sign": {"agree": 4, "disagree": 0}, "on_each_pair's_order": {"agree": 6, "disagree": 0}, "mean_difference": 2.15, "mean_absolute_difference_as_percent_of_the_mean_size": 3.2, "mean_absolute_difference_in_changes_between_members_as_percent_of_their_mean_size": 18.6}, "PBEsol against r²SCAN+rVV10": {"on_each_member's_sign": {"agree": 4, "disagree": 0}, "on_each_pair's_order": {"agree": 5, "disagree": 1}, "mean_difference": -41.8, "mean_absolute_difference_as_percent_of_the_mean_size": 13.7, "mean_absolute_difference_in_changes_between_members_as_percent_of_their_mean_size": 21.0}, "LDA against r²SCAN+rVV10": {"on_each_member's_sign": {"agree": 4, "disagree": 0}, "on_each_pair's_order": {"agree": 5, "disagree": 1}, "mean_difference": -37.8, "mean_absolute_difference_as_percent_of_the_mean_size": 12.4, "mean_absolute_difference_in_changes_between_members_as_percent_of_their_mean_size": 27.1}, "HSE06 against r²SCAN+rVV10": {"on_each_member's_sign": {"agree": 4, "disagree": 0}, "on_each_pair's_order": {"agree": 6, "disagree": 0}, "mean_difference": -8.35, "mean_absolute_difference_as_percent_of_the_mean_size": 2.7, "mean_absolute_difference_in_changes_between_members_as_percent_of_their_mean_size": 18.4}}}, {"quantity": "the barrier on the lowest free path found, in meV per formula unit", "methods_and_checks": ["DFT, from structures that the learned potential PET-MAD proposed. Each semilocal functional has its own relaxations, and any other method is a single point on those of r²SCAN+rVV10. A barrier is its top over the starting state, so it leaves out the larger climb from any lower structure on the way. On a free path the rows of atoms needn't reverse in step, so its barrier depends on the cell's size. The main method is r²SCAN+rVV10. The other methods have only the saddle that is highest in the main one. Barriers have no measured values. The nearest checks against measurements follow, for r²SCAN+rVV10. The steepest slope of a uniform reversal's energy against its polarisation, in stress-free cells, against alloy films' coercive fields: 4.0 times as large on 9 values (mark 50%). This missed our marks. In clamped AlScN it's 6 times. Films switch by nuclei and moving walls. That slope's relative changes, against those of coercive fields: the changes are 39% off; 12 of 14 go the right way. This met our marks."], "members": [{"member": "n = 0 (Al48N48)", "r²SCAN+rVV10": 95.0, "r²SCAN": 91.4, "PBEsol": 92.5, "LDA": 96.0, "HSE06": 92.0}, {"member": "n = 4 (Al44La4N48)", "r²SCAN+rVV10": 77.0, "r²SCAN": 73.4, "PBEsol": 75.2, "LDA": 78.5, "HSE06": 73.7}, {"member": "n = 8 (Al40La8N48)", "r²SCAN+rVV10": 85.3, "r²SCAN": 80.9, "PBEsol": 81.8, "LDA": 86.2, "HSE06": 80.0}, {"member": "n = 12 (Al36La12N48)", "r²SCAN+rVV10": 65.1, "r²SCAN": 61.1, "PBEsol": 64.4, "LDA": 68.3, "HSE06": 61.7}], "agreement": {"margin": 2.0, "all methods": {"on_each_member's_sign": {"agree": 4, "disagree": 0}, "on_each_pair's_order": {"agree": 6, "disagree": 0}}, "r²SCAN against r²SCAN+rVV10": {"on_each_member's_sign": {"agree": 4, "disagree": 0}, "on_each_pair's_order": {"agree": 6, "disagree": 0}, "mean_difference": -3.9, "mean_absolute_difference_as_percent_of_the_mean_size": 4.8, "mean_absolute_difference_in_changes_between_members_as_percent_of_their_mean_size": 2.9}, "PBEsol against r²SCAN+rVV10": {"on_each_member's_sign": {"agree": 4, "disagree": 0}, "on_each_pair's_order": {"agree": 6, "disagree": 0}, "mean_difference": -2.12, "mean_absolute_difference_as_percent_of_the_mean_size": 2.6, "mean_absolute_difference_in_changes_between_members_as_percent_of_their_mean_size": 9.3}, "LDA against r²SCAN+rVV10": {"on_each_member's_sign": {"agree": 4, "disagree": 0}, "on_each_pair's_order": {"agree": 6, "disagree": 0}, "mean_difference": 1.65, "mean_absolute_difference_as_percent_of_the_mean_size": 2.0, "mean_absolute_difference_in_changes_between_members_as_percent_of_their_mean_size": 7.6}, "HSE06 against r²SCAN+rVV10": {"on_each_member's_sign": {"agree": 4, "disagree": 0}, "on_each_pair's_order": {"agree": 6, "disagree": 0}, "mean_difference": -3.75, "mean_absolute_difference_as_percent_of_the_mean_size": 4.7, "mean_absolute_difference_in_changes_between_members_as_percent_of_their_mean_size": 7.1}}}, {"quantity": "the polarisation that reverses by the layered hexagonal structure, in μC/cm²", "methods_and_checks": ["DFT, from structures that the learned potential PET-MAD proposed. Each semilocal functional has its own relaxations, and any other method is a single point on those of r²SCAN+rVV10. The nearest checks against measurements follow, for r²SCAN+rVV10. The polarisation, against the remanent one of AlScN, AlBN, AlYN, AlGdN, GaScN and ZnMgO films: 7% off on 15 values (mark 10%); the changes are 37% off; 6 of 6 go the right way. This met our marks."], "members": [{"member": "n = 0 (Al48N48)", "r²SCAN+rVV10": 135.0, "r²SCAN": 134.7, "PBEsol": 133.8, "LDA": 136.0}, {"member": "n = 4 (Al44La4N48)", "r²SCAN+rVV10": 130.1, "r²SCAN": 129.6, "PBEsol": 128.9, "LDA": 131.0}, {"member": "n = 8 (Al40La8N48)", "r²SCAN+rVV10": 120.9, "r²SCAN": 120.4, "PBEsol": 120.0, "LDA": 122.1}, {"member": "n = 12 (Al36La12N48)", "r²SCAN+rVV10": 114.7, "r²SCAN": 114.2, "PBEsol": 114.0, "LDA": 115.9}], "agreement": {"margin": 0.3, "all methods": {"on_each_member's_sign": {"agree": 4, "disagree": 0}, "on_each_pair's_order": {"agree": 6, "disagree": 0}}, "r²SCAN against r²SCAN+rVV10": {"on_each_member's_sign": {"agree": 4, "disagree": 0}, "on_each_pair's_order": {"agree": 6, "disagree": 0}, "mean_difference": -0.45, "mean_absolute_difference_as_percent_of_the_mean_size": 0.4, "mean_absolute_difference_in_changes_between_members_as_percent_of_their_mean_size": 0.9}, "PBEsol against r²SCAN+rVV10": {"on_each_member's_sign": {"agree": 4, "disagree": 0}, "on_each_pair's_order": {"agree": 6, "disagree": 0}, "mean_difference": -1.0, "mean_absolute_difference_as_percent_of_the_mean_size": 0.8, "mean_absolute_difference_in_changes_between_members_as_percent_of_their_mean_size": 2.6}, "LDA against r²SCAN+rVV10": {"on_each_member's_sign": {"agree": 4, "disagree": 0}, "on_each_pair's_order": {"agree": 6, "disagree": 0}, "mean_difference": 1.07, "mean_absolute_difference_as_percent_of_the_mean_size": 0.9, "mean_absolute_difference_in_changes_between_members_as_percent_of_their_mean_size": 1.6}}}]}